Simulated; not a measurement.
{"formula": "Sr(SH)Cl", "space_group": "C2/m", "property": "one free layer's structure and bands, and the energy to peel it off the crystal", "method": {"name": "r²SCAN+rVV10, with HSE06 for the gap that is marked so", "program": "dft", "known_error": "In our tests its exfoliation energies lay within the wide scatter of measurements for three crystals and 35% under the one measurement for a fourth, the gaps of 11 monolayers were on average a fifth narrower than tunnelling spectra give on a substrate (which itself narrows them), and the ionisation energies of three dichalcogenides were within 0.15 eV of the usual values on a substrate, so that with the narrow gaps their affinities came out 0.4 to 0.6 eV too large, while wide-gap BN's ionisation energy was 1.5 eV too small. Those tests were all without HSE06."}, "notes": ["The layers touch through hydrogen atoms and may be held by hydrogen bonds, which hold none of the crystals in our tests.", "The layer's values leave out spin–orbit coupling.", "The shortest contact between the crystal's layers is H–H.", "The layer was relaxed with about 14 Å of vacuum between its images, keeping its symmetry, and wasn't tested for distortions or unstable vibrations. Its cell is converged to about 0.3% by its stress, with any steps made between relaxations in fixed cells.", "The space group and the ground state are the bulk crystal's, as are the sizes of the errors in the later notes, though their warnings about the method hold for the layer too.", "The remaining notes are on the crystal's structure and ground state.", "The gap in r²SCAN+rVV10 is typically 20 to 30% too narrow, by our tests."], "caution": "Some of these results are doubtful; see the notes after them.", "values": {"exfoliation_energy_meV_per_Å2": 9.6, "exfoliation_energy_meV_per_atom": 43, "exfoliation_energy_without_relaxing_the_layer_meV_per_Å2": 11.6, "exfoliation_energy_from_a_better_stacking_meV_per_Å2": 10.3, "layer_band_gap_eV": 4.9, "layer_gap_is_direct": true, "layer_valence_top_at": "Γ", "layer_conduction_bottom_at": "Γ", "layer_band_gap_hse06_eV": 5.39, "layer_ionisation_energy_eV": 6.24, "layer_electron_affinity_eV": 1.35, "layer_magnetic_order": "none", "layer_thickness_between_outermost_nuclei_Å": 5.4, "layer_strain_when_freed_percent": {"least": -0.6, "greatest": -0.4}, "layer_spacing_in_the_crystal_Å": 5.76, "shortest_contact_between_layers_Å": 2.3}, "structure": {"free_layer": {"layer_group_in_its_standard_setting": "p2_1/m11", "cell": {"a": 4.481, "b": 7.851, "gamma": 90.0}, "columns": ["element", "x", "y", "height_Å"], "atoms": [["Sr", 0.75, 0.2404, -0.032], ["Sr", 0.25, 0.7596, 0.032], ["H", 0.75, 0.592, -2.701], ["H", 0.25, 0.408, 2.701], ["S", 0.75, 0.5808, -1.364], ["S", 0.25, 0.4192, 1.364], ["Cl", 0.25, 0.0805, -1.423], ["Cl", 0.75, 0.9195, 1.423]], "relaxed_in": "r²SCAN+rVV10"}, "bulk_crystal": {"cell": {"a": 11.833, "b": 4.501, "c": 7.897, "beta": 103.2}, "sites": [["Sr", "4i", 0.2279, 0, 0.2342], ["H", "4i", 0.4842, 0, 0.6386], ["S", "4i", 0.3681, 0, 0.6029], ["Cl", "4i", 0.1334, 0, 0.8614]], "relaxed_in": "r²SCAN+rVV10", "starting_structure": "a calculated one, made by putting other elements into a structure from the Materials Project or the Crystallography Open Database and relaxing it with the learned potential PET-OMat"}}, "ground_state": {"method": "r²SCAN+rVV10", "program": "dft", "energy_above_hull_meV_per_atom": 72, "magnetic_order": "none"}, "notes_on_the_results": {"notes": ["By an estimate from runs of rigid layers, whose atoms were then relaxed, the crystal would gain 0.7 meV/Å² by sliding its layers to another stacking.", "Where the edges lie is less sure than the gap, since other valleys may come close.", "In HSE06, by the DFT code, at the same positions and without spin–orbit coupling, the layer's gap is 5.39 eV, direct or nearly so. The crystal's gap in HSE06 is 5.06 eV.", "The lowest empty level lies so near the vacuum's that it may be a diffuse state, which spreads out from the layer's faces. Its depth, and so the gap and the affinity, can depend much on the functional."]}, "run_times": {"this_property": ["r²SCAN+rVV10 single point, 14 runs (8 atoms): from 5 s (75 k-points) to 17 s (15 k-points, cell with vacuum) on 4 vCPUs, summing to 2.3 min.", "r²SCAN+rVV10 relaxation in a fixed cell, 8 runs (8 atoms): from 6 s (75 k-points, 5 steps) to 13 s (15 k-points, cell with vacuum, 5 steps) on 16 vCPUs (Intel Xeon), summing to 79 s.", "r²SCAN+rVV10 single point with band energies, 2 runs (8 atoms, 15 k-points, cell with vacuum): 12 s (bands at 44 k-points) and 13 s (bands at 59 k-points) on 16 vCPUs (Intel Xeon).", "r²SCAN+rVV10 single point with band energies (8 atoms, 15 k-points, bands at 17 k-points, cell with vacuum): 11 s on 4 vCPUs (AMD EPYC).", "HSE06 single point with band energies (8 atoms, 15 k-points, bands at 7 k-points, cell with vacuum): 33 s on 32 vCPUs (Intel Xeon).", "HSE06 single point with band energies (8 atoms, 30 k-points, bands at 3 k-points): 10 s on 16 vCPUs (Intel Xeon).", "Together these used 58 vCPU-minutes."]}}